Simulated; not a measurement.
{"formula": "CsNa2CuS2", "space_group": "I4/mmm", "property": "relaxed structure and formation energy", "method": {"name": "r²SCAN+rVV10", "program": "dft"}, "notes": ["A learned potential took the relaxation's first steps, and DFT finished it. No distortion of lower symmetry was looked for, except any that an order of spins or orbitals brings, so the crystal may be unstable against one.", "The hull is built from a list of measured and predicted phases of these elements, in the same method. Most of those were relaxed by a learned potential and then loosely by DFT, which in a few left the potential's cell as it was.", "In our tests the cohesive energies of 22 transition metals missed by 0.4 eV per atom on average, and a compound carries its elements' errors in proportion.", "The formation energy is relative to bcc Cs, bcc Na, fcc Cu and orthorhombic S₈.", "Our list of phases has no other structure of this formula, so none was compared.", "r²SCAN+rVV10 puts Cu's and Ag's filled d levels too high, so such a compound's gap is typically 0.6 to 1.1 eV too narrow, and can close."], "values": {"formation_energy_eV_per_atom": -1.072, "energy_above_hull_meV_per_atom": 10, "cohesive_energy_eV_per_atom": 3.29, "band_gap_eV": 2.51, "gap_is_direct": false, "least_direct_gap_eV": 2.93, "density_g_per_cm3": 3.12, "volume_Å3_per_atom": 27.21, "magnetic_order": "none", "dimensions_of_bonding": 3, "is_polar": false, "nearest_neighbours_Å": {"Cu–S": 2.1, "Na–S": 2.77, "Cs–Cu": 3.47}, "neighbours": {"Cs": "4 Cu at 3.47 Å and 8 Na at 4.18 Å", "Na": "4 S at 2.77 Å, 4 Na at 3.47 Å, 4 Cs at 4.18 Å and 4 Cu at 4.18 Å [NaS₄ tetrahedron, angles 102 to 125°]", "Cu": "2 S at 2.10 Å (180° apart) and 4 Cs at 3.47 Å", "S": "1 Cu at 2.10 Å and 4 Na at 2.77 Å [SCuNa₄ square pyramid]"}, "lowest_mixture_of_other_formulas": [{"formula": "Na2S", "space_group": "Fm-3m", "share_of_atoms": 0.5, "formation_energy_eV_per_atom": -1.271, "structure_is_from": "the Materials Project"}, {"formula": "CsCuS", "space_group": "Cmcm", "share_of_atoms": 0.5, "formation_energy_eV_per_atom": -0.892, "structure_is_from": "Alexandria"}], "energy_above_that_mixture_meV_per_atom": 10}, "structure": {"cell": {"a": 4.912, "c": 13.533}, "sites": [["Cs", "2a", 0, 0, 0], ["Na", "4d", 0, 0.5, 0.25], ["Cu", "2b", 0, 0, 0.5], ["S", "4e", 0, 0, 0.3445]], "relaxed_in": "r²SCAN+rVV10", "before_relaxation": {"source": "a calculated one, made by putting other elements into a structure from the Materials Project or the Crystallography Open Database and relaxing it with the learned potential PET-OMat", "space_group": "I4mm", "cell": {"a": 5.013, "c": 13.626}, "sites": [["Cs", "2a", 0, 0, 0], ["Na", "4b", 0, 0.5, 0.2471], ["Cu", "2a", 0, 0, 0.4962], ["S", "2a", 0, 0, 0.3404], ["S", "2a", 0, 0, 0.6522]]}}, "notes_on_the_results": {"notes": ["The crystal's relaxation began in space group I4mm with 6 atoms in the primitive cell, and ended within 0.03 Å of the higher symmetry of space group I4/mmm.", "Through its 4 S, Na shares edges with 4 Na, and corners with 4 Na (Na–S–Na 125°). That count leaves out Cs and Cu.", "No moments survive from a start with parallel spins.", "The band gap is indirect, from the zone-boundary point k = (0, 0, 1) to Γ. The least direct gap lies at Γ. Here k is in the reciprocal axes of the conventional cell."], "on_the_method": {"known_error": "On compounds with a large volume per atom in our tests, it missed measured formation enthalpies by 0.06 eV per atom and volumes by 1.7% on average. Its competing phases and elements may have used any of our builds. Put on one zero, their energies agreed within 0.13 meV per atom in nine of ten, but about one magnetic run in fifty ended in another state."}}, "run_times": {"relaxation_and_ground_state": ["The learned potential PET-MAD, first guess at the structure, which DFT may not use (6 atoms): 16 s on 4 vCPUs (Intel Xeon).", "r²SCAN+rVV10 single point (6 atoms, 75 k-points, spin-polarised): 5 s on 4 vCPUs (AMD EPYC).", "r²SCAN+rVV10 relaxation, 2 runs (6 atoms): 7 s (75 k-points, 6 steps) and 13 s (243 k-points, 2 steps) on 4 vCPUs (AMD EPYC).", "r²SCAN+rVV10 single point with band energies, 2 runs (6 atoms, 75 k-points): 5 s (bands at 6 k-points) and 8 s (bands at 39 k-points) on 4 vCPUs (AMD EPYC).", "Together these used 3.6 vCPU-minutes."]}}